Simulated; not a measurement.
{"formula": "CaSb10O10S6", "space_group": "C2/c", "property": "point defect", "of": {"defect": "Li on Ca's site"}, "method": {"name": "HSE06 supercell at one k-point, with the atoms held where r²SCAN left them after a search in PBEsol, and corrected for its size", "program": "VASP 6.6.1, with our DFT code for the band gap and the permittivities, and pydefect 0.10.1 for the correction"}, "notes": ["Charges from +1 to −1 were calculated, in a supercell of 108 atoms whose images lie 11.4 Å apart. There, at one mean-value k-point, away from Γ, VASP relaxed nine defect structures with PBEsol, and then, with r²SCAN, the best at each charge that the defect held. A relaxation stops, often at its first step in the second functional, once it is predicted to gain under 4 meV more in the first or 8 meV in the second, and that gain is counted. One that runs out of steps may have up to 50 meV left. The size correction (after Kumagai and Oba) uses a static permittivity taken as 15 to 26 by axis. In our DFT code's perturbation theory with r²SCAN a polar vibration is too near zero in frequency to fix the permittivity, and that vibration is taken as real and very soft.", "The remaining notes are on the crystal's structure and ground state.", "The gap in r²SCAN is typically 20 to 30% too narrow, by our tests."], "caution": "Some of these results are doubtful; see the notes after them.", "values": {"stable_charges": null, "transition_levels": null}, "structure": {"cell": {"a": 25.599, "b": 5.721, "c": 17.142, "beta": 117.58}, "sites": [["Ca", "4e", 0, 0.0513, 0.25], ["Sb", "8f", 0.0484, 0.4932, 0.9096], ["Sb", "8f", 0.0601, 0.056, 0.0836], ["Sb", "8f", 0.097, 0.3885, 0.7501], ["Sb", "8f", 0.1638, 0.1131, 0.4503], ["Sb", "8f", 0.2261, 0.4095, 0.1324], ["O", "8f", 0.0242, 0.1698, 0.4815], ["O", "8f", 0.0298, 0.3844, 0.1796], ["O", "8f", 0.0438, 0.1439, 0.6637], ["O", "8f", 0.0615, 0.2808, 0.8251], ["O", "8f", 0.0824, 0.2451, 0.3717], ["S", "8f", 0.1723, 0.0722, 0.3119], ["S", "8f", 0.1751, 0.2533, 0.6417], ["S", "8f", 0.2043, 0.4836, 0.9742]], "relaxed_in": "r²SCAN", "starting_structure": "a measured one from the Crystallography Open Database"}, "ground_state": {"method": "r²SCAN", "program": "our DFT code", "energy_above_hull_meV_per_atom": 0, "magnetic_order": "none"}, "notes_on_the_results": {"notes": ["The perfect crystal gains by a distortion that a defect or a carrier set off in another calculation, so it is probably unstable at 0 K, and these numbers are for the undistorted form.", "VASP then ran HSE06 on two of the defect's structures and on the perfect cell, with the atoms held. Those are the states that were stable in r²SCAN or might become so, and the hybrid hasn't tested any other charge. The valence-band top is the perfect cell's highest level, moved by r²SCAN's step from its k-point to the true top, and the gap of 2.5 eV is HSE06's by our DFT code. These values leave out spin–orbit coupling, which narrows the ground state's gap by 0.04 eV.", "Its levels in HSE06 aren't settled, since not every run finished soundly.", "Counting from the valence-band top, the study from r²SCAN's energies, in the same gap, has (0/−1) not settled.", "These further numbers aren't settled. HSE06 has only a state at a charge of −1, and so no level."], "on_the_method": {"known_error": "Only two deep acceptors' levels were checked, which were 0.06 and 0.13 eV deeper than measured."}}, "run_times": {"this_property": ["Our DFT code, HSE06 single point with band energies (54 atoms, 5 k-points, bands at 4 k-points): 12 min on 32 vCPUs (AMD EPYC).", "Our DFT code, r²SCAN single point with band energies (54 atoms, 24 k-points, bands at 4 k-points): 27 s on 16 vCPUs (AMD EPYC).", "Our DFT code, r²SCAN DFPT Γ-point phonons, permittivity and Born charges with their ground state (54 atoms, 24 k-points, further k-points of its own for the field's response): 15 min on 16 vCPUs (AMD EPYC).", "Our DFT code, r²SCAN DFPT Γ-point phonons with their ground state (54 atoms, 60 k-points): 40 min on 16 vCPUs (AMD EPYC).", "pydefect, finite-size charge corrections, 9 runs: 2 to 4 s each on 4 vCPUs, summing to 24 s.", "Its runs, timed or not, include those on the perfect crystal, and the semilocal search for the defect's structures."]}}